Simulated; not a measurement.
{"material": "amorphous Al₈₅Ge₁₀La₅ oxide", "family": "optical oxide films and glasses", "design": {"base": "Al", "second": "La", "second_percent": 5, "third": "Ge", "third_percent": 10, "fourth": null, "fourth_percent": 0}, "nominal_atomic_percent": {"Al": 33.33, "Ge": 3.92, "La": 1.96, "O": 60.78}, "method": "One cell of this glass, which learned potentials quenched from the melt and DFT then relaxed. One cell's values scatter about the glass's. Springs kept the hot anions from pairing. So fast a quench leaves more disorder than a real glass has, and the composition may really crystallise or unmix. VASP then calculated the cells in r²SCAN+rVV10 at one k-point, without spin. A cell counts as relaxed if no force is over 0.15 eV/Å. A learned potential proposes how the ions follow a strain or a field, and directions in which it slides are pinned. That can leave one cell's modulus a fifth too high. The moduli are Voigt's averages, an upper bound. Neighbours are counted within 1.32 times the cation's usual distance to its three nearest anions, and their means are over the cations. The mean bond length averages each kind of bond's median. The formation energy is from the elements' crystals and molecules, whose runs had their own cutoff and k-meshes, with no correction. The electrons' responses are plain r²SCAN's. The spectrum is of independent electrons on a finer mesh, with the empty bands raised by HSE06's shift. Tauc's line is fitted where α is 30,000 to 200,000 per cm, and no gap is given where it ends well below the cells' lowest transitions. The index is at 633 nm, from ε∞ in a finite field, with that spectrum's dispersion.", "check_against_measurements": {"summary": "Against measurements on dense films and bulk glasses of oxides and oxynitrides, this method's mean error, and its root-mean-square error in a change, were: density 1% low and 5% (45 cases); Young's modulus 18% low and 21% (29 cases); index 1% high and 3% (34 cases); dielectric constant κ 3% low and 37% (76 cases); Tauc gap 13% low and 23% (31 cases, and 1 with no value). Over amorphous materials of all sorts, they were 1% high and 2% for 50 bond lengths, and 1% high and 13% for 53 coordination numbers. No formation energy or thermal conductivity was compared.", "properties": {"density": {"bar": "met", "least_change_taken_as_resolved": "12%"}, "Young's modulus": {"bar": "missed, with an error in a change of 21% (23% among films), against a bar of 11% and 64% for predicting no change", "least_change_taken_as_resolved": "26%"}, "refractive index": {"bar": "missed, with an error in a change of 4.1% among films, against a bar of 3.5% and 19% for predicting no change", "least_change_taken_as_resolved": "7%"}, "dielectric constant κ": {"bar": "missed, with an error in a change of 37% (45% among films), against a bar of 15% and 90% for predicting no change", "least_change_taken_as_resolved": "57%"}, "Tauc gap": {"bar": "missed, with an error in a change of 23%, against a bar of 9% and 39% for predicting no change", "least_change_taken_as_resolved": "26%"}, "mean bond length": {"bar": "missed, with an error in a change of 2.7% among films, against a bar of 2% and 22% for predicting no change", "least_change_taken_as_resolved": "4%"}, "mean coordination number": {"bar": "missed, with an error in a change of 13% (15% among films), against a bar of 10% and 69% for predicting no change", "least_change_taken_as_resolved": "17%"}}}, "atoms_in_the_cell": {"Al": 34, "Ge": 4, "La": 2, "O": 62}, "density_g_per_cm3": 3.497, "youngs_modulus_gpa": 103.361, "mean_coordination": 4.55, "mean_bond_length_angstrom": 1.859, "formation_energy_ev_per_atom": -3.067, "bulk_modulus_gpa": 58.963, "shear_modulus_gpa": 42.788, "failures": [], "structure_from_the_learned_potential": {"cubic_cell_side_angstrom": 10.549, "positions_angstrom": {"Al": [[9.239, 2.334, 2.52], [2.714, 6.147, 0.823], [6.044, 1.394, 3.913], [5.093, 6.744, 9.617], [8.419, 0.454, 0.673], [4.244, 5.093, 6.369], [0.458, 8.119, 0.58], [6.057, 9.709, 9.227], [3.295, 5.732, 3.734], [8.701, 7.272, 5.559], [9.132, 6.339, 10.043], [4.624, 2.617, 0.847], [0.562, 10.422, 9.356], [5.468, 3.75, 8.954], [7.674, 2.194, 7.274], [4.711, 2.015, 6.383], [8.69, 4.954, 7.567], [3.74, 8.745, 4.757], [6.509, 10.061, 6.288], [3.074, 9.958, 10.003], [7.596, 8.08, 0.721], [5.544, 7.104, 2.24], [9.494, 9.384, 2.924], [6.8, 8.706, 4.035], [0.703, 9.21, 5.358], [7.709, 3.437, 10.298], [1.11, 7.326, 3.254], [8.18, 3.899, 4.614], [3.495, 10.036, 7.309], [2.805, 2.163, 8.663], [5.557, 4.278, 3.278], [8.406, 5.761, 2.761], [6.302, 7.134, 7.208], [8.834, 9.403, 8.715]], "Ge": [[4.319, 10.422, 1.982], [10.135, 1.718, 5.707], [0.787, 4.509, 2.381], [1.192, 4.096, 6.94]], "La": [[1.497, 7.26, 7.821], [2.537, 2.032, 3.502]], "O": [[6.526, 5.675, 2.813], [10.463, 5.983, 2.966], [4.49, 1.808, 4.686], [8.654, 4.746, 9.388], [6.053, 3.631, 0.302], [3.375, 6.475, 9.817], [5.838, 5.446, 8.69], [7.344, 10.014, 7.933], [3.961, 6.152, 2.136], [5.98, 7.136, 0.5], [0.238, 6.88, 9.878], [10.388, 7.782, 5.939], [1.652, 4.746, 0.907], [1.996, 0.835, 9.372], [9.271, 1.479, 7.179], [9.036, 0.482, 2.387], [1.67, 7.373, 1.601], [8.364, 7.887, 9.561], [0.911, 2.909, 5.656], [2.042, 4.501, 3.629], [8.03, 3.746, 6.452], [8.721, 4.028, 2.771], [1.558, 3.312, 8.396], [2.549, 7.226, 4.273], [6.658, 3.088, 4.017], [8.6, 8.368, 4.054], [6.863, 8.434, 2.297], [4.514, 4.855, 4.624], [3.294, 1.312, 7.133], [2.763, 8.984, 8.517], [2.366, 9.193, 5.964], [8.014, 6.496, 7.144], [4.337, 3.398, 2.379], [9.448, 0.189, 9.829], [0.542, 8.933, 3.564], [5.758, 0.92, 2.211], [5.116, 7.984, 3.868], [2.477, 5.215, 6.556], [7.034, 2.739, 8.787], [4.062, 2.872, 9.672], [0.423, 2.767, 2.396], [3.41, 1.249, 1.252], [8.475, 6.379, 1.106], [7.128, 9.9, 0.1], [3.455, 10.092, 3.484], [6.789, 10.445, 4.518], [4.149, 9.246, 0.733], [5.729, 8.081, 8.618], [1.35, 9.495, 0.087], [4.755, 6.697, 6.565], [6.336, 1.351, 6.538], [9.477, 8.711, 1.293], [8.412, 5.723, 4.62], [4.575, 0.032, 8.978], [8.466, 2.254, 0.796], [4.792, 3.593, 7.169], [7.024, 8.29, 5.898], [10.496, 9.341, 8.078], [9.081, 2.308, 4.436], [0.344, 0.338, 5.075], [4.771, 9.65, 6.149], [10.395, 5.163, 7.212]]}}, "structure_relaxed_by_dft": {"cubic_cell_side_angstrom": 10.557, "positions_angstrom": {"Al": [[9.24, 2.335, 2.522], [2.719, 6.15, 0.835], [6.058, 1.392, 3.919], [5.093, 6.753, 9.627], [8.4, 0.462, 0.684], [4.274, 5.103, 6.38], [0.456, 8.117, 0.59], [6.05, 9.712, 9.231], [3.296, 5.736, 3.751], [8.711, 7.28, 5.563], [9.126, 6.34, 10.054], [4.603, 2.657, 0.83], [0.551, 10.442, 9.379], [5.469, 3.756, 8.952], [7.679, 2.187, 7.282], [4.711, 2.013, 6.384], [8.699, 4.955, 7.569], [3.751, 8.757, 4.756], [6.517, 10.068, 6.295], [3.073, 9.95, 10.002], [7.596, 8.084, 0.72], [5.549, 7.107, 2.247], [9.491, 9.382, 2.921], [6.81, 8.713, 4.04], [0.713, 9.224, 5.348], [7.708, 3.442, 10.304], [1.102, 7.328, 3.267], [8.187, 3.902, 4.62], [3.498, 10.037, 7.306], [2.799, 2.158, 8.669], [5.559, 4.278, 3.288], [8.412, 5.77, 2.77], [6.329, 7.145, 7.214], [8.829, 9.414, 8.737]], "Ge": [[4.346, 10.429, 1.977], [10.158, 1.727, 5.714], [0.773, 4.511, 2.381], [1.209, 4.111, 6.945]], "La": [[1.452, 7.284, 7.844], [2.551, 2.037, 3.48]], "O": [[6.529, 5.675, 2.821], [10.454, 5.994, 2.971], [4.499, 1.807, 4.686], [8.651, 4.749, 9.391], [6.048, 3.636, 0.289], [3.379, 6.487, 9.84], [5.822, 5.455, 8.69], [7.345, 10.025, 7.945], [3.964, 6.159, 2.151], [5.981, 7.144, 0.502], [0.224, 6.881, 9.896], [10.398, 7.8, 5.937], [1.658, 4.747, 0.911], [1.997, 0.829, 9.388], [9.279, 1.475, 7.182], [9.042, 0.479, 2.391], [1.664, 7.366, 1.612], [8.362, 7.892, 9.573], [0.928, 2.92, 5.657], [2.034, 4.515, 3.634], [8.039, 3.742, 6.46], [8.728, 4.033, 2.777], [1.545, 3.299, 8.399], [2.552, 7.238, 4.276], [6.667, 3.087, 4.021], [8.608, 8.359, 4.051], [6.872, 8.443, 2.3], [4.51, 4.84, 4.631], [3.295, 1.309, 7.139], [2.771, 8.98, 8.511], [2.374, 9.208, 5.958], [8.031, 6.502, 7.151], [4.343, 3.403, 2.382], [9.443, 0.19, 9.856], [0.534, 8.943, 3.559], [5.793, 0.898, 2.224], [5.128, 7.994, 3.872], [2.504, 5.234, 6.58], [7.039, 2.743, 8.791], [4.055, 2.886, 9.666], [0.417, 2.763, 2.397], [3.44, 1.258, 1.243], [8.474, 6.383, 1.11], [7.123, 9.904, 0.094], [3.467, 10.096, 3.477], [6.806, 10.454, 4.53], [4.148, 9.252, 0.727], [5.728, 8.085, 8.618], [1.352, 9.484, 0.077], [4.824, 6.7, 6.507], [6.336, 1.349, 6.546], [9.483, 8.715, 1.292], [8.417, 5.725, 4.633], [4.57, 0.026, 8.981], [8.456, 2.258, 0.805], [4.803, 3.591, 7.17], [7.053, 8.309, 5.91], [10.494, 9.354, 8.105], [9.095, 2.313, 4.441], [0.37, 0.349, 5.081], [4.78, 9.653, 6.152], [10.405, 5.167, 7.212]]}}, "run_times": ["melt and quench on the learned potential PET-MAD-S 1.6 (with VASP's single points, to correct its pressure), 6 runs (102 atoms): 8,475 to 8,692 s each on 4 vCPUs (AMD EPYC).", "r²SCAN+rVV10 relaxation in VASP, 6 runs (102 atoms): 440 to 662 s each on 16 vCPUs (AMD EPYC).", "r²SCAN response to a field in VASP, 4 runs (102 atoms): 1,467 to 1,850 s each on 16 vCPUs (AMD EPYC).", "r²SCAN+rVV10 force constants in VASP, 4 runs (102 atoms): 734 to 1,517 s each on 16 vCPUs (AMD EPYC).", "r²SCAN+rVV10 elastic constants in VASP, 6 runs (102 atoms): 954 to 2,799 s each on 16 vCPUs (AMD EPYC).", "HSE06 levels in VASP, 4 runs (102 atoms): 139 to 332 s each on 16 vCPUs (AMD EPYC, Intel Xeon).", "r²SCAN optical spectrum in VASP, 4 runs (102 atoms): 647 to 850 s each on 16 vCPUs (AMD EPYC)."]}